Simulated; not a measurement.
{"formula": "C21H24O11", "space_group": "P1", "property": "refractive index and optical absorption", "method": {"name": "r²SCAN+rVV10 by independent particles, moved to HSE06's gap, without excitons, local fields, phonons or spin–orbit coupling", "program": "dft", "known_error": "In our tests on three crystals of molecules or rare-gas atoms the refractive index was 6 to 9% too high, partly because their relaxed cells are denser than the measured ones."}, "notes": ["Local fields, which are strong in a molecule or a molecular ion, would lower the index most along its bonds, and can halve the birefringence, though they hardly changed a carbonate's.", "The onsets rest on HSE06's gap, which is too narrow in such crystals, and leave out excitons, which lower a real edge and so take back much of that error, or reverse it. In our two tests, that gap lay 0.3 and 0.4 eV above the measured edge of absorption.", "Coordinates of k are in the reciprocal axes of the conventional cell.", "The remaining notes are on the crystal's structure and ground state.", "In a crystal of molecules, the gap in r²SCAN+rVV10 was typically 35 to 45% narrower than by G₀W₀ in our tests."], "values": {"refractive_index_at_long_wavelengths": 1.62, "electronic_permittivity": 2.63, "refractive_index_at_589_nm": 1.65, "refractive_index_at_589_nm_by_polarisation": {"at 30° from c": 1.55, "at 26° from b": 1.65, "at 45° from a": 1.75}, "birefringence_at_long_wavelengths": 0.167, "birefringence_at_589_nm": 0.2, "abbe_number": 29, "onset_of_direct_absorption_at_1_per_μm_eV": 4.45, "onset_above_band_gap_eV": 0.0, "onset_of_direct_absorption_at_10_per_μm_eV": 4.45, "direct_absorption_at_589_nm_per_μm": 0, "efficiency_of_an_ideal_solar_cell_0.5_μm_thick_by_direct_absorption_percent": 0.0}, "structure": {"cell": {"a": 5.648, "b": 8.773, "c": 11.314, "alpha": 102.1, "beta": 92.63, "gamma": 104.29}, "sites": [["C", "1a", 0, 0, 0], ["C", "1a", -0.001, 0.5835, 0.4018], ["C", "1a", 0.023, 0.2454, 0.1638], ["C", "1a", 0.0678, 0.9201, 0.098], ["C", "1a", 0.0895, 0.2525, 0.6298], ["C", "1a", 0.1395, 0.6625, 0.026], ["C", "1a", 0.189, 0.6632, 0.5074], ["C", "1a", 0.2038, 0.0485, 0.208], ["C", "1a", 0.3364, 0.5794, 0.9969], ["C", "1a", 0.4554, 0.0442, 0.3786], ["C", "1a", 0.5093, 0.209, 0.434], ["C", "1a", 0.6052, 0.9487, 0.4048], ["C", "1a", 0.632, 0.3048, 0.818], ["C", "1a", 0.6492, 0.2578, 0.9363], ["C", "1a", 0.6922, 0.7416, 0.7068], ["C", "1a", 0.7163, 0.277, 0.5162], ["C", "1a", 0.8116, 0.0185, 0.4872], ["C", "1a", 0.8696, 0.183, 0.5435], ["C", "1a", 0.8732, 0.1302, 0.0494], ["C", "1a", 0.8982, 0.8596, 0.7917], ["C", "1a", 0.9009, 0.3712, 0.2244], ["H", "1a", 0.1642, 0.0528, 0.9606], ["H", "1a", 0.1502, 0.5947, 0.5781], ["H", "1a", 0.1927, 0.165, 0.6452], ["H", "1a", 0.1813, 0.7864, 0.5451], ["H", "1a", 0.2034, 0.3051, 0.1403], ["H", "1a", 0.2553, 0.4543, 0.9502], ["H", "1a", 0.3712, 0.6597, 0.482], ["H", "1a", 0.3772, 0.1199, 0.1849], ["H", "1a", 0.4676, 0.6422, 0.9441], ["H", "1a", 0.3889, 0.2808, 0.4126], ["H", "1a", 0.4396, 0.5816, 0.0817], ["H", "1a", 0.4848, 0.3633, 0.8119], ["H", "1a", 0.5319, 0.7906, 0.7098], ["H", "1a", 0.5623, 0.8224, 0.3586], ["H", "1a", 0.5928, 0.1944, 0.7462], ["H", "1a", 0.6384, 0.6285, 0.7366], ["H", "1a", 0.6886, 0.0753, 0.0701], ["H", "1a", 0.744, 0.7197, 0.6146], ["H", "1a", 0.7598, 0.4038, 0.5615], ["H", "1a", 0.7324, 0.3165, 0.26], ["H", "1a", 0.807, 0.3819, 0.8045], ["H", "1a", 0.8602, 0.4431, 0.1624], ["H", "1a", 0.9316, 0.9457, 0.5069], ["H", "1a", 0.9053, 0.8439, 0.1254], ["O", "1a", 0.053, 0.1505, 0.2495], ["O", "1a", 0.0756, 0.4721, 0.3239], ["O", "1a", 0.0933, 0.9289, 0.7642], ["O", "1a", 0.1597, 0.3942, 0.6839], ["O", "1a", 0.2318, 0.8252, 0.0541], ["O", "1a", 0.2518, 0.9684, 0.2975], ["O", "1a", 0.4982, 0.2541, 0.0089], ["O", "1a", 0.7988, 0.6087, 0.3883], ["O", "1a", 0.8333, 0.8804, 0.9067], ["O", "1a", 0.8561, 0.2102, 0.9523], ["O", "1a", 0.9246, 0.5976, 0.0277]], "relaxed_in": "r²SCAN+rVV10", "starting_structure": "a measured one from the Crystallography Open Database"}, "ground_state": {"method": "r²SCAN+rVV10", "program": "dft", "energy_above_hull_meV_per_atom": 222, "magnetic_order": "none"}, "notes_on_the_results": {"notes": ["Every transition is moved up by 0.90 eV, which makes the least direct gap 4.45 eV, as in HSE06. That is also its band gap.", "The transition across r²SCAN+rVV10's least direct gap, at the zone-boundary point k = (0.5, 0, 0), is weak: its Kane energy 2|p|²/m is 0.52 eV, as a mean over polarisations. The first transition at that point whose mean Kane energy is 1 eV or more lies 1.79 eV higher. But absorption is strong just above that gap, so the transition across the least direct gap doesn't describe the edge.", "Some polarisation reaches 1 per μm at 4.45 eV, and at 5.08 eV all of them do, a spread of 0.62 eV. The first polarisation lies at 40° from a and the last at 15° from c, 64° apart.", "Up to 11 eV, the mean ε₂, smoothed by 0.1 eV, has 6 peaks, of which the lowest in energy and the most prominent are 2.9 at 4.6 eV, 1.3 at 6.4 eV, 1.5 at 8.1 eV and 2.0 at 9.4 eV.", "The remaining notes are on the crystal's structure and ground state.", "Its volume ends 6% smaller than in the measured structure from which it began. The calculation leaves out thermal and zero-point expansion."]}, "run_times": {"this_property": ["HSE06 single point with band energies (56 atoms, 12 k-points, bands at 5 k-points): 42 s on 16 vCPUs (Intel Xeon).", "r²SCAN+rVV10 single point with independent-particle optics (56 atoms, 36 k-points, 18-point k-mesh for the optics, 218 bands, k·p interpolation between the k-points): 44 s on 16 vCPUs (Intel Xeon).", "r²SCAN+rVV10 single point with independent-particle optics (56 atoms, 36 k-points, 1 k-point for the optics, 83 empty bands): 97 s on 16 vCPUs (Intel Xeon).", "Together these used 49 vCPU-minutes."]}}